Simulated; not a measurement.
{"formula": "Cs2Ga2As2O", "space_group": "C2/m", "property": "lattice thermal conductivity", "of": {"temperature_K": 600}, "method": {"name": "the phonons' Boltzmann equation with three-phonon, four-phonon and isotope scattering, and wave-like tunnelling between branches, on forces from r²SCAN+rVV10", "program": "The DFT code, phono3py 4.13 and FourPhonon 1.3, with our own scripts for the force constants", "known_error": "In our tests near 300 K, some in PBEsol, crystals that were too anharmonic for this method or had imaginary modes came out at 0.3 to 4 times the measured value."}, "notes": ["The crystal is taken as perfectly ordered, and any mixing of its elements on one kind of site, as in a solid solution, would usually lower the conductivity, and greatly if their masses differ widely.", "Wavevectors q are in the reciprocal axes of the conventional cell.", "The remaining notes are on the crystal's structure and ground state.", "The gap in r²SCAN+rVV10 is typically 20 to 30% too narrow, by our tests."], "caution": "Some of these results are doubtful; see the notes after them.", "structure": {"cell": {"a": 12.29, "b": 4.085, "c": 8.435, "beta": 120.85}, "sites": [["Cs", "4i", 0.4369, 0, 0.6701], ["Ga", "4i", 0.1676, 0, 0.0522], ["As", "4i", 0.2063, 0, 0.7826], ["O", "2a", 0, 0, 0]], "relaxed_in": "r²SCAN+rVV10", "starting_structure": "a calculated one from the Alexandria database"}, "values": {"conductivity_W_per_m_K": null}, "ground_state": {"method": "r²SCAN+rVV10", "program": "dft", "energy_above_hull_meV_per_atom": 5, "magnetic_order": "none"}, "notes_on_the_results": {"notes": ["The conductivity isn't settled, since in displacements as large as thermal motion's at 600 K the cubic forces are 30.6% of the harmonic ones, and we trust force constants of the lattice at rest only up to 30%. Its phonons' widths are on average 6.4% of their frequencies. The fitted force constants give no imaginary phonon.", "The solution itself came to 1.19 W/(m K), as a mean over directions. That and the figures below may be far off, and count as no values. In our tests, crystals that were too anharmonic mostly came out at 0.4 to 0.9 times their measured conductivities, but CuI at 4 times. The force constants were fitted to the forces in 206 randomly displaced supercells, with Born charges found by perturbation theory with r²SCAN.", "By direction, the solution came to 1.59 W/(m K) along a, 1.43 along b and 0.85 along c, and its principal values are 0.54, 1.43 and 1.60. The lowest lies 2° from the normal to a and b.", "The heat capacity is 1.56 MJ/(m³ K). In displacements as large as classical thermal motion's, the cubic forces are 31% of the harmonic ones. The strongest bonds set that figure, which says little of a loosely held atom. Over all the modes, most of which carry little heat, the phonons' widths are on average 6.4% of their frequencies, and would be 3.6% without four-phonon scattering. Four-phonon collisions make 19% of the scattering of those that carry the heat.", "Half of the heat is carried by phonons below 36 cm⁻¹, and nine tenths below 125, in a spectrum that reaches 721 and whose widest gap runs from 284 to 642. Half is carried by free paths of over 13 nm, in modes that hold 1.2% of the heat capacity. Half is carried by phonons that are faster than 1.9 km/s, and half by those that live longer than 6.6 ps. These medians follow whichever modes still carry the heat, so more scattering can raise them. Those figures are of the mean over directions. In the worst one, half of the heat is carried by modes that hold 0.29% of the heat capacity, and the carriers' velocities have a median component that way of 1.2 km/s, and their lifetimes a median of 11 ps. In the best, those are 0.74%, 1.5 km/s and 6.4 ps.", "By frequency, in steps of 20 cm⁻¹ from zero, the shares of the heat are 18, 38, 16, 7, 6, 4, 4, 1, 1 and 1%, with 5% above 200. By branch, counted from the lowest at each wavevector, the first 6 carry 22, 23, 26, 3, 1 and 3%, and the other 15 together 22%.", "These are the 8 modes with the largest shares of the heat on this mesh of 1,530 wavevectors, each with its number of equivalent wavevectors, its frequency, speed and lifetime, and their joint share: branch 3 at q = (0, 1/17, 0), ×2, 18 cm⁻¹, 3.5 km/s, 62 ps, 3.8%; branch 3 at q = (1/5, 0, −1/9), ×2, 27 cm⁻¹, 4.7 km/s, 20 ps, 2.4%; branch 3 at q = (1/5, 0, 0), ×2, 26 cm⁻¹, 4.5 km/s, 19 ps, 2.1%; branch 3 at q = (1/5, 1/17, −1/9), ×4, 30 cm⁻¹, 4.2 km/s, 13 ps, 2.1%; branch 3 at q = (1/5, 1/17, 0), ×4, 30 cm⁻¹, 3.9 km/s, 12 ps, 1.6%; branch 2 at q = (1/5, 1/17, −1/9), ×4, 19 cm⁻¹, 2.6 km/s, 24 ps, 1.5%; branch 1 at q = (0, 0, 1/9), ×2, 9 cm⁻¹, 1.8 km/s, 86 ps, 1.3%; branch 1 at q = (0, 1/17, 1/9), ×4, 12 cm⁻¹, 1.6 km/s, 54 ps, 1.3%. The modes nearest Γ also stand for the longer waves that the mesh misses, so their shares, and those of the lowest frequencies, depend on the mesh. The four-phonon rates are sampled at random, so the lifetime and share of a mode that is scattered mostly that way can be far off.", "It would be 32% higher without four-phonon scattering, the same with one isotope of each element, and 1% lower by relaxation times, which treat every collision as resisting the flow. Tunnelling between modes gives 12% of it, or 0.14 W/(m K), which is left out of the shares of the heat above. Our own correction for the longest sound waves, which phono3py's mesh samples poorly, gives 10% of the conductivity. In grains of 100 nm, whose walls scatter every phonon, it is 0.98 W/(m K), or 82% as much. That includes 0.14 W/(m K) of tunnelling, which was calculated again with the walls' scattering added to the modes' widths. Of the heat in those grains, tunnelling aside, half is carried below 43 cm⁻¹ and nine tenths below 134, and the lowest three branches carry 64%. With tunnelling, the conductivity within such a grain is 1.32 W/(m K) along a, 1.18 along b and 0.69 along c. Tunnelling isn't calculated again for the mean values without four-phonon scattering and with one isotope of each element, but is held at 0.14 W/(m K).", "By the fitted force constants, the lowest optical mode at Γ is 53 cm⁻¹, moving the atoms mostly along b, with 100% of its kinetic energy on Cs; and the lowest mode of the waves that double the cell, at q = (0, 0, 1/2), is 29 cm⁻¹, moving the atoms mostly along a, with 41% of its kinetic energy on Cs, 28% on As and 28% on Ga. Under 40 cm⁻¹ the fit can be off by tens of cm⁻¹, and can hide a weak instability. A mode can be low because its atoms are heavy, so these shares needn't show which atom is held most loosely.", "At 600 K its phonons are strongly damped. Heat then also shifts their frequencies, which is left out, and can change the value by a third or more.", "A separate calculation of its harmonic spectrum, by frozen waves, found no imaginary mode at its own wavevectors."]}, "run_times": {"this_property": ["Drawing of randomly displaced supercells: 1 s on 4 vCPUs (AMD EPYC).", "r²SCAN+rVV10 single point, 144 runs: from 4 s (21 atoms, 18 k-points) to 26 s (35 atoms, 2×2×2 k-mesh) on 16 vCPUs, summing to 23 min.", "r²SCAN+rVV10 single point, 66 runs: from 12 s (21 atoms, 12 k-points) to 34 s (28 atoms, 2×2×2 k-mesh) on 4 vCPUs (Intel Xeon), summing to 25 min.", "r²SCAN DFPT permittivity and Born charges with their ground state (7 atoms, 135 k-points, further k-points of its own for the field's response): 32 s on 16 vCPUs (AMD EPYC).", "phono3py and FourPhonon, phonon Boltzmann transport with three-phonon scattering and randomly sampled four-phonon processes, after a fit of force constants to given forces (7 atoms, 1,530 three-phonon q-points): 8.2 min on 16 vCPUs (AMD EPYC).", "Together these used 10 vCPU-hours."]}}